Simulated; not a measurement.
{"formula": "C7H2Ag2O6", "space_group": "C2/c", "property": "electric field gradients and quadrupole couplings", "method": {"name": "r²SCAN+rVV10", "program": "dft", "known_error": "In our tests on 74 crystals, 83 quadrupole couplings of various elements lay typically 10% from the measured ones, and within 25% four times in five, though small ones can be far off."}, "notes": ["The gradients are for atoms at rest. Vzz is the tensor's principal value of largest size. A coupling is the size of eQVzz/h, for the isotope's tabulated quadrupole moment Q (Stone, IAEA, INDC(NDS)-0833, 2021). A site's number counts its element's sites in the structure's order.", "Our tests had no ²H. Where water or a CH₃, NH₃ or NH₄ group turns, a measured coupling is an average, and can be far smaller.", "The remaining notes are on the crystal's structure and ground state.", "r²SCAN+rVV10 puts Cu's and Ag's filled d levels too high, so such a compound's gap is typically 0.8 to 1.5 eV too narrow, and can close."], "caution": "Some of these results are doubtful; see the notes after them.", "structure": {"cell": {"a": 3.918, "b": 16.32, "c": 11.227, "beta": 97.4}, "sites": [["Ag", "8f", 0.1927, 0.2039, 0.3825], ["H", "8f", 0.2626, 0.4719, 0.5897], ["C", "4e", 0, 0.5452, 0.25], ["C", "8f", 0.1426, 0.4154, 0.1653], ["C", "8f", 0.1425, 0.4982, 0.1598], ["C", "8f", 0.18, 0.1424, 0.9112], ["O", "4e", 0, 0.3744, 0.25], ["O", "4e", 0, 0.6225, 0.25], ["O", "8f", 0.0453, 0.1116, 0.9959], ["O", "8f", 0.1707, 0.2163, 0.8783]], "relaxed_in": "r²SCAN+rVV10", "starting_structure": "a measured one from the Crystallography Open Database"}, "values": {"sites": {"Ag": {"Vzz_1e21_V_per_m2": 9.39, "asymmetry": 0.84}, "H": {"Vzz_1e21_V_per_m2": 2.69, "asymmetry": 0.05, "isotope": "2H", "quadrupole_coupling_size_MHz": 0.186, "highest_NQR_line_MHz": 0.142}, "C1": {"Vzz_1e21_V_per_m2": 3.92, "asymmetry": 0.48}, "C2": {"Vzz_1e21_V_per_m2": -3.84, "asymmetry": 0.25}, "C3": {"Vzz_1e21_V_per_m2": 2.75, "asymmetry": 0.32}, "C4": {"Vzz_1e21_V_per_m2": 3.09, "asymmetry": 0.12}, "O1": {"Vzz_1e21_V_per_m2": 14.3, "asymmetry": 0.12, "Vzz_axis": "at 30° to its shortest bond (to C)", "isotope": "17O", "quadrupole_coupling_size_MHz": 8.87, "highest_NQR_line_MHz": 2.65}, "O2": {"Vzz_1e21_V_per_m2": -13.1, "asymmetry": 0.49, "Vzz_axis": "at 90° to its shortest bond (to C)", "isotope": "17O", "quadrupole_coupling_size_MHz": 8.09, "highest_NQR_line_MHz": 2.33}, "O3": {"Vzz_1e21_V_per_m2": -11.3, "asymmetry": 0.62, "Vzz_axis": "at 84° to its shortest bond (to C)", "isotope": "17O", "quadrupole_coupling_size_MHz": 7.01, "highest_NQR_line_MHz": 1.98}, "O4": {"Vzz_1e21_V_per_m2": -13.4, "asymmetry": 0.48, "Vzz_axis": "at 87° to its shortest bond (to C)", "isotope": "17O", "quadrupole_coupling_size_MHz": 8.3, "highest_NQR_line_MHz": 2.39}}}, "ground_state": {"method": "r²SCAN+rVV10", "program": "dft", "energy_above_hull_meV_per_atom": 276, "magnetic_order": "none"}, "notes_on_the_results": {"notes": ["By Löwdin's projections, O1's p orbital along the axis of Vzz holds 1.28 electrons, and the two across it 1.67 each on average; O2's p orbital along the axis of Vzz holds 1.83 electrons, and the two across it 1.50 each on average; O4's p orbital along the axis of Vzz holds 1.82 electrons, and the two across it 1.51 each on average. These counts move charge from anions to cations, so they compare only between sites with like neighbours, and to about 0.03 electron. In our tests such counts followed large changes of a gradient, but not always those of about 10%.", "Where the asymmetry is near 1, Vzz's sign and axis say little.", "The remaining notes are on the crystal's structure and ground state.", "Its volume ends 6% smaller and its cell's c ends 6% shorter than in the measured structure from which it began."]}, "run_times": {"this_property": ["r²SCAN+rVV10 single point with electric field gradients (34 atoms, 120 k-points): 23 s on 16 vCPUs (AMD EPYC).", "r²SCAN+rVV10 single point (34 atoms, 120 k-points): 24 s on 16 vCPUs (AMD EPYC).", "Together these used 13 vCPU-minutes."]}}